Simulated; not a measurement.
{"formula": "As2SeS2", "space_group": "P2_1/c", "property": "point defect", "of": {"defect": "Se on As's site", "site": ["As", "4e", 0.053, 0.1288, 0.2785]}, "method": {"name": "DD-RSH-CAM supercell at one k-point, with the atoms held where r²SCAN+rVV10 left them after a search in PBEsol, and corrected for its size", "program": "VASP 6.6.1, with our DFT code for the band gap and the permittivities, and pydefect 0.10.1 for the correction", "known_error": "This sort of defect wasn't checked systematically, but donors' levels deeper than 0.1 eV were 0.4 eV from measured ones on average, and anion vacancies' 0.2 eV."}, "notes": ["Charges from +1 to −1 were calculated, in a supercell of 60 atoms whose images lie 9.5 Å apart. There, at one mean-value k-point, away from Γ, VASP relaxed twelve defect structures with PBEsol, and then, with r²SCAN+rVV10, the best at each charge that the defect held. A relaxation stops, often at its first step in the second functional, once it is predicted to gain under 4 meV more in the first or 8 meV in the second, and that gain is counted. One that runs out of steps may have up to 50 meV left. The size correction (after Kumagai and Oba) uses a static permittivity of 7.8 to 15.4 by axis. Of two sites it is on the one that is lowest at a charge of +1, by 0.25 eV in PBEsol. Its other charges were started only there, and on another site its levels may differ.", "Only the nearest neighbours are listed, so longer bonds may be left out.", "The remaining notes are on the crystal's structure and ground state.", "The gap in r²SCAN+rVV10 is typically 20 to 30% too narrow, by our tests."], "caution": "Some of these results are doubtful; see the notes after them.", "structure": {"cell": {"a": 4.483, "b": 9.458, "c": 11.921, "beta": 107.48}, "sites": [["As", "4e", 0.053, 0.1288, 0.2785], ["As", "4e", 0.2881, 0.673, 0.9833], ["Se", "4e", 0.1802, 0.0825, 0.6633], ["S", "4e", 0.0602, 0.7044, 0.5987], ["S", "4e", 0.3688, 0.6313, 0.3831]], "relaxed_in": "r²SCAN+rVV10", "starting_structure": "a calculated one from the Alexandria database"}, "values": {"host_band_gap_eV": 1.96, "stable_charges": [1, 0, -1], "transition_levels": [{"charges": "+1/0", "above_valence_band_eV": 1.17, "below_conduction_band_eV": 0.78}, {"charges": "0/-1", "above_valence_band_eV": 1.21, "below_conduction_band_eV": 0.75}]}, "ground_state": {"method": "r²SCAN+rVV10", "program": "our DFT code", "energy_above_hull_meV_per_atom": 20, "magnetic_order": "none"}, "notes_on_the_results": {"notes": ["VASP then ran DD-RSH-CAM on three of the defect's structures and on the perfect cell, with the atoms held. Those are the states that were stable in r²SCAN or might become so, and the hybrid hasn't tested any other charge. The valence-band top is the perfect cell's highest level, moved by r²SCAN's step from its k-point to the true top, and the gap of 2.0 eV is DD-RSH-CAM's by our DFT code. DD-RSH-CAM's share of exact exchange falls from 100% at short range to 12% at long range, which is the inverse of the crystal's electronic permittivity, and is half way between at 0.4 Å.", "As the Fermi level rises through the gap, the defect's charge goes from +1 to 0, then −1. (+1/0) lies 1.17 eV above the valence-band top and 0.78 eV below the conduction-band bottom. (0/−1) lies 1.21 eV above the valence-band top and 0.75 eV below the conduction-band bottom.", "Counting from the valence-band top, the study from r²SCAN+rVV10's energies, in HSE06's gap of 1.8 eV, has (+1/0) at 1.01 eV; (0/−1) at 1.09 eV. That puts (+1/0) 0.78 eV and (0/−1) 0.70 eV below HSE06's conduction-band bottom.", "At a charge of +1, it has 2 S at 2.20 to 2.24 Å and 1 Se at 2.71 Å, where As had 2 S at 2.26 to 2.31 Å and 1 Se at 2.45 Å, and lies 0.3 Å off the site, and one S and one Se have formed a bond of 2.55 Å. At a charge of 0, with one unpaired electron and 75% of the atoms' spin on two Se, it has 2 S at 2.20 Å, where As had 2 S at 2.26 to 2.31 Å and 1 Se at 2.45 Å (of which 1 Se is now 2.96 Å away), and lies 0.3 Å off the site. At a charge of −1, it has 2 S at 2.19 Å, where As had 2 S at 2.26 to 2.31 Å and 1 Se at 2.45 Å (of which 1 Se is now 3.35 Å away), and lies 0.6 Å off the site.", "The charge 0 is stable by only 0.02 eV, which is within this method's error, so it may not be stable at all.", "The remaining notes are on the crystal's structure and ground state.", "The crystal lies 20 meV per atom above another structure of this formula, one from our own calculations in space group P2_1/c too but with its atoms arranged differently."]}, "run_times": {"this_property": ["Our DFT code, r²SCAN DFPT permittivity and Born charges with their ground state (20 atoms, 48 k-points, further k-points of its own for the field's response): 6 s on one H100 GPU.", "Our DFT code, RPA@r²SCAN dielectric matrix at one q-point with its ground state (20 atoms, 2 k-points, 2,011 empty bands, 150 eV screening cutoff): 66 s on 16 vCPUs (AMD EPYC).", "Our DFT code, DD-RSH-CAM single point (20 atoms, 45 k-points): 4.0 min on 32 vCPUs (AMD EPYC).", "Our DFT code, DD-RSH-CAM's screened stand-in single point with band energies (20 atoms, 45 k-points, bands at 2 k-points): 4.7 min on 32 vCPUs (AMD EPYC).", "Our DFT code, r²SCAN single point, 2 runs (20 atoms): 12 s (20 k-points) and 32 s (84 k-points) on 4 vCPUs (Intel Xeon 6975P-C).", "Our DFT code, r²SCAN single point with band energies, 2 runs (20 atoms, 20 k-points): 24 s (bands at 19 k-points) and 32 s (bands at 63 k-points) on 4 vCPUs.", "Our DFT code, r²SCAN single point with band energies (20 atoms, 48 k-points, bands at 4 k-points): 7 s on 16 vCPUs (AMD EPYC).", "Our DFT code, HSE06 single point with band energies (20 atoms, 45 k-points, bands at 2 k-points): 4.6 min on 32 vCPUs (AMD EPYC).", "Our DFT code, r²SCAN DFPT Γ-point phonons, permittivity and Born charges with their ground state (20 atoms, 48 k-points, further k-points of its own for the field's response): 8 s on one H100 GPU.", "pydefect, finite-size charge corrections, 13 runs: 2 to 4 s each on 4 vCPUs, summing to 28 s.", "Its runs, timed or not, include those on the perfect crystal, and the semilocal search for the defect's structures."]}}